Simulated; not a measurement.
{"formula": "SrCu2TiS4", "space_group": "I222", "property": "band gap under pressure", "method": {"name": "r²SCAN, from cells of slightly less and more volume with the shape and atoms relaxed, at 0 K", "program": "dft", "known_error": "In our tests of r²SCAN on nine mostly stiff crystals without moments, the gap's dE/d ln V was on average 1.0 eV from the measured one and its dE/dP 7 meV per GPa, though a soft crystal's error per GPa can be many times that."}, "notes": ["The remaining notes are on the crystal's structure and ground state.", "r²SCAN puts Cu's and Ag's filled d levels too high, so such a compound's gap is typically 0.6 to 1.1 eV too narrow, and can close."], "caution": "Some of these results are doubtful; see the notes after them.", "structure": {"cell": {"a": 6.069, "b": 7.102, "c": 7.888}, "sites": [["Sr", "2a", 0, 0, 0], ["Cu", "4j", 0, 0.5, 0.1592], ["Ti", "2c", 0, 0, 0.5], ["S", "8k", 0.2113, 0.1852, 0.3281]], "relaxed_in": "r²SCAN", "starting_structure": "a calculated one from the Alexandria database"}, "values": {"gap_slope_with_pressure_meV_per_GPa": -91.2, "gap_slope_with_log_volume_eV": 3.28, "least_direct_gap_slope_with_log_volume_eV": 3.28, "hydrostatic_bulk_modulus_GPa": 36.0}, "ground_state": {"method": "r²SCAN", "program": "dft", "energy_above_hull_meV_per_atom": 81, "band_gap_eV": 0.52, "magnetic_order": "none"}, "notes_on_the_results": {"notes": ["With 2% less and more volume (steps of 0.02 in ln V), and the shape and atoms relaxed, the pressure changes by +0.76 and −0.68 GPa, which is a bulk modulus of 36.0 GPa. Each 1% of volume changes a by 0.10%, b by 0.59% and c by 0.31%.", "The r²SCAN gap changes by −66 meV when squeezed and by +65 meV when stretched, so dE/d ln V is 3.28 eV and dE/dP is −91.2 meV per GPa.", "The gap stays direct, so the least direct gap has nearly the same slope.", "A small strain leads to a lower energy, so the structure may be unstable, and these results are for it with its symmetry kept."]}, "run_times": {"this_property": ["r²SCAN relaxation in a fixed cell, 6 runs (8 atoms, 6×6×6 k-mesh): from 8 s (2 steps) to 15 s (4 steps) on 16 vCPUs (AMD EPYC), summing to 69 s.", "r²SCAN single point with band energies, 3 runs (8 atoms, 5×5×5 k-mesh): from 16 s (bands at 43 k-points) to 17 s (bands at 55 k-points) on 4 vCPUs (AMD EPYC), summing to 49 s.", "Together these used 22 vCPU-minutes."]}}